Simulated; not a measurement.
{"formula": "Cs2Pb(CO3)2", "space_group": "R-3m", "property": "refractive index and optical absorption", "method": {"name": "r²SCAN with spin–orbit coupling, by independent particles, with the shift that would give HSE06's gap without the coupling, and without excitons, local fields or phonons", "program": "dft", "known_error": "In our tests it missed 15 measured gaps of compounds of Tl, Pb or Bi by 0.4 eV on average, mostly too low, and eight refractive indices were 4% too high."}, "notes": ["Each transition is smeared by 0.1 eV, which limits how well an onset is placed.", "Local fields, which are strong in a molecule or a molecular ion, would lower the index most along its bonds, and can halve the birefringence, though they hardly changed a carbonate's.", "The remaining notes are on the crystal's structure and ground state.", "The gap in r²SCAN is typically 20 to 30% too narrow, by our tests.", "With spin–orbit coupling a gap in r²SCAN is usually too narrow, so it needn't be nearer the real one than the gap without."], "values": {"refractive_index_at_long_wavelengths": 1.75, "electronic_permittivity": 3.06, "refractive_index_at_589_nm": 1.78, "refractive_index_at_589_nm_by_polarisation": {"across c": 1.84, "along c": 1.66}, "birefringence_at_long_wavelengths": 0.158, "birefringence_at_589_nm": 0.173, "abbe_number": 35, "onset_of_direct_absorption_at_1_per_μm_eV": 4.89, "onset_above_band_gap_eV": 0.13, "onset_of_direct_absorption_at_10_per_μm_eV": 5.27, "direct_absorption_at_589_nm_per_μm": 0, "efficiency_of_an_ideal_solar_cell_0.5_μm_thick_by_direct_absorption_percent": 0.0}, "structure": {"cell": {"a": 5.794, "c": 20.062}, "sites": [["Cs", "6c", 0, 0, 0.2116], ["Pb", "3a", 0, 0, 0], ["C", "6c", 0, 0, 0.4073], ["O", "18h", 0.1288, 0.8712, 0.5919]], "relaxed_in": "r²SCAN", "starting_structure": "a calculated one, made by putting other elements into a structure from the Materials Project or the Crystallography Open Database and relaxing it with the learned potential PET-OMat"}, "ground_state": {"method": "r²SCAN", "program": "dft", "energy_above_hull_meV_per_atom": 31, "magnetic_order": "none"}, "notes_on_the_results": {"notes": ["Every transition is moved up by 1.11 eV, which without the coupling would make the least direct gap 5.44 eV, as in HSE06. The coupling narrows r²SCAN's least direct gap by 0.55 eV, to 3.78 eV, which the shift makes 4.89 eV. It narrows r²SCAN's band gap by 0.45 eV, and the same change turns the 5.21 eV in HSE06 into 4.76 eV.", "Some polarisation reaches 1 per μm at 4.89 eV, and at 5.01 eV all of them do, a spread of 0.12 eV. By axis, it is first reached at 4.89 eV across c and 5.01 eV along c.", "Up to 12 eV, the mean ε₂, smoothed by 0.1 eV, has 6 peaks, of which the lowest in energy and the most prominent are 2.8 at 5.5 eV, 2.7 at 6.8 eV, 3.7 at 8.8 eV and 2.8 at 10.4 eV.", "Without the coupling, by the same functional and shift, absorption would reach 1 per μm at 5.54 eV, which is 0.33 eV above its band gap of 5.21 eV; the spread between polarisations would be 0.29 eV; the index at 589 nm would be 1.76; the Abbe number would be 40.1; a film's efficiency would be 0.0%."]}, "run_times": {"this_property": ["r²SCAN single point (11 atoms, 4×4×4 k-mesh): 8 s on 4 vCPUs (Intel Xeon).", "HSE06 single point with band energies (11 atoms, 25 k-points, bands at 4 k-points): 7 s on 16 vCPUs (Intel Xeon).", "r²SCAN+SOC single point with band energies (11 atoms, 4×4×4 k-mesh, with a search for the band edges over many further k-points): 5 s on 16 vCPUs (Intel Xeon).", "r²SCAN+SOC single point with independent-particle optics (11 atoms, 128 k-points, 8,192-point k-mesh for the optics, 156 bands): 9.7 min on 16 vCPUs (Intel Xeon).", "r²SCAN single point with independent-particle optics (11 atoms, 128 k-points, 8,192-point k-mesh for the optics, 78 bands): 55 s on 16 vCPUs (Intel Xeon).", "r²SCAN single point with independent-particle optics (11 atoms, 108 k-points, 78 bands, k·p interpolation between the k-points): 36 s on 4 vCPUs (Intel Xeon).", "Together these used 2.9 vCPU-hours."]}}